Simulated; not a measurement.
{"formula": "K3Bi", "space_group": "Fm-3m", "property": "relaxed structure and formation energy", "method": {"name": "r²SCAN+rVV10", "program": "our DFT code", "known_error": "On compounds with a large volume per atom in our tests, it missed measured formation enthalpies by 0.06 eV per atom and volumes by 1.7% on average. Its competing phases and elements may have used any of our builds. Put on one zero, their energies agreed within 0.13 meV per atom in nine of ten, but about one magnetic run in fifty ended in another state."}, "notes": ["A learned potential took the relaxation's first steps, and DFT finished it. No distortion of lower symmetry was looked for, except any that an order of spins or orbitals brings, so the crystal may be unstable against one.", "The values with spin–orbit coupling rest on a further run, with no atom moved. All the others leave it out. In our tests on six compounds, our DFT code and VASP differed by 0.01 eV per atom on average in the coupling's effect on the formation energy.", "The hull is built from a list of measured and predicted phases of these elements, in the same method. Most of those were relaxed by a learned potential and then loosely by DFT, which in a few left the potential's cell as it was.", "Without spin–orbit coupling, which lowers free atoms of Tl, Pb, Bi and Po, the cohesive energy is too high.", "A label such as K1 counts that element's sites, in the structure's order.", "The formation energy is relative to bcc K and rhombohedral Bi.", "Its two gaps alone don't show whether spin–orbit coupling has inverted the bands.", "Without spin–orbit coupling, the gap in r²SCAN+rVV10 of a compound of Pb, Bi or Po can be far wider than the real one, as it is in PbTe and Bi₂Te₃.", "With spin–orbit coupling a gap in r²SCAN+rVV10 is usually too narrow, unless the bands are inverted, so it needn't be nearer the real one than the gap without."], "values": {"formation_energy_eV_per_atom": -0.506, "energy_above_hull_meV_per_atom": 0, "cohesive_energy_eV_per_atom": 1.83, "band_gap_eV": 0.79, "gap_is_direct": true, "least_direct_gap_eV": 0.79, "density_g_per_cm3": 3.49, "volume_Å3_per_atom": 38.76, "magnetic_order": "none", "formation_energy_with_spin_orbit_eV_per_atom": -0.492, "band_gap_with_spin_orbit_eV": 0.38, "least_direct_gap_with_spin_orbit_eV": 0.38, "dimensions_of_bonding": 3, "is_polar": false, "nearest_neighbours_Å": {"K–Bi": 3.69, "K–K": 3.69}, "neighbours": {"K1": "8 K at 3.69 Å and 6 Bi at 4.26 Å", "K2": "4 Bi at 3.69 Å and 10 K (4 at 3.69 and 6 at 4.26 Å)", "Bi": "14 K (8 at 3.69 and 6 at 4.26 Å)"}, "lowest_mixture_of_other_formulas": [{"formula": "K5Bi2", "space_group": "R-3m", "share_of_atoms": 0.875, "formation_energy_eV_per_atom": -0.452, "structure_is_from": "Alexandria"}, {"formula": "K", "share_of_atoms": 0.125}], "energy_above_that_mixture_meV_per_atom": -111}, "measured": ["Measured on K3Bi (P63/mmc): density 2.98 g/cm³.", "Measured on K3Bi (hexagonal, P63/mmc): density 2.98 g/cm³ (calculated density).", "Measured on K3Bi (P63/mmc): formation enthalpy -226.4 kJ/mol.", "Measured on K3Bi (P63/mmc): formation enthalpy -0.5866 eV/atom.", "Measured on K3Bi (P63/mmc): volume 45.17 Å³/atom (diffraction)."], "structure": {"cell": {"a": 8.528}, "sites": [["K", "4a", 0, 0, 0], ["K", "8c", 0.25, 0.25, 0.25], ["Bi", "4b", 0.5, 0.5, 0.5]], "relaxed_in": "r²SCAN+rVV10", "before_relaxation": {"source": "a calculated one from the Materials Project", "space_group": "Fm-3m", "cell": {"a": 8.624}, "sites": [["K", "4a", 0, 0, 0], ["K", "8c", 0.25, 0.25, 0.25], ["Bi", "4b", 0.5, 0.5, 0.5]]}}, "notes_on_the_results": {"notes": ["Another structure of this formula, a measured one (COD 1010295) in space group P6_3/mmc, lies 1 meV per atom below the crystal, which counts as a tie, and its volume is about 15% larger.", "The relaxed crystal is itself among the listed phases, one from the Materials Project, and the Materials Project or the COD lists a sample in its space group.", "No moments survive from a start with parallel spins.", "The band gap is direct, at Γ."]}, "run_times": {"relaxation_and_ground_state": ["Our DFT code, r²SCAN+rVV10 single point, 2 runs (4 atoms, 4×4×4 k-mesh): 3 s and 4 s (spin-polarised) on 4 vCPUs.", "Our DFT code, r²SCAN+rVV10 relaxation, 2 runs (4 atoms): 4 s (5×5×5 k-mesh, 5 steps) and 5 s (6×6×6 k-mesh, 2 steps) on 4 vCPUs.", "Our DFT code, r²SCAN+rVV10 single point with band energies, 2 runs (4 atoms, 5×5×5 k-mesh): 4 s (bands at 2 k-points) and 8 s (bands at 47 k-points) on 4 vCPUs (Intel Xeon).", "Our DFT code, r²SCAN+rVV10+SOC single point with band energies, 2 runs (4 atoms, 4×4×4 k-mesh): 5 s (bands at 6 k-points) and 10 s (with a search for the band edges over many further k-points) on 4 vCPUs.", "Together these used 2.9 vCPU-minutes."]}}